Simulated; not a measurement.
{"formula": "Mg2PdAl3", "space_group": "P6_3/mmc", "property": "Bader charges", "method": {"name": "r²SCAN, with Bader's analysis of the density", "program": "our DFT code", "known_error": "In our tests on over 100 crystals, our DFT code's and VASP's mean charges of an element differed by 0.01 e in the median, and by about 0.3 e at most, in perchlorates, where our DFT code's match a calculation with all the electrons."}, "notes": ["A Bader charge is not an oxidation state: in a salt it's usually smaller, and in an alloy it also counts how the atoms share the space.", "Our own script averages the atoms' charges, and gives any maximum of the density on a bond between two like atoms of a non-metal or metalloid to those atoms.", "Electrons between the atoms, as in an electride, count as an atom's unless the density has a maximum there."], "structure": {"cell": {"a": 5.288, "c": 8.459}, "sites": [["Mg", "4f", "1/3", "2/3", 0.0614], ["Pd", "2a", 0, 0, 0], ["Al", "6h", 0.8326, 0.6652, 0.25]], "relaxed_in": "r²SCAN", "starting_structure": "a calculated one from the Alexandria database"}, "values": {"mean_charges_e": {"Mg": 1.58, "Pd": -3.47, "Al": 0.1}, "mean_basin_volumes_Å3": {"Mg": 6.4, "Pd": 35.4, "Al": 18.1}}, "ground_state": {"method": "r²SCAN", "program": "our DFT code", "energy_above_hull_meV_per_atom": 0, "magnetic_order": "none"}, "run_times": {"this_property": ["Our DFT code, r²SCAN single point with Bader charges (12 atoms, 600 k-points): 35 s on 4 vCPUs (AMD EPYC)."]}}